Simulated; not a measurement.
{"guest": "Ge", "face": "CsCl-type RuSi(110)", "about": "Ge in place of Si, from the face inwards. That bears on whether it gathers at the face of a growing film of RuSi, or is buried in it. The face was cut from the crystal with a = 2.93 Å, with Ru and Si outermost.", "method": "Plane-wave PAW DFT in VASP 6.6.1, with its usual datasets at 450 eV. rev-vdW-DF2 made the structures, from the proposals of the learned potential PET-MAD. RPBE, BEEF-vdW and r²SCAN+rVV10 are single points on those, with all lengths scaled to each one's own lattice. The face is an ideal one, in a small cell with no other defect, and energies are electronic unless they say otherwise. The slab is Ru36Si36, 10.4 Å thick with its lowest 24 atoms held, in a cell of 0.73 nm² by 23.9 Å. Its k-mesh is 3×3 for structures and 4×4 shifted for energies, which are extrapolated from a Gaussian smearing of 0.2 eV, and have a dipole correction. The slab's runs have no spin, and each state was tested for a magnet from one start in rev-vdW-DF2. Against rev-vdW-DF2's, lengths are +0.6% in RPBE, +0.3% in BEEF-vdW, -0.6% in r²SCAN+rVV10. The guest is counted from solid Ge, and the atom that it replaces from solid Si, which needn't be in equilibrium with this compound.", "search": "One Si atom was replaced in each of 3 of its planes. At each site, PET-MAD relaxed 32 starts up to 1.5 Å off the site, and DFT the lowest one or two that stayed within 2.4 Å of it and left the other atoms on theirs. Any structure in which whole planes of the film had slid was set aside, even if lower, since these values are for the unfaulted film. The guest may be lower between the atoms, on top of the face, or where a neighbour has filled the site, none of which is sought here, and nor is any barrier.", "known_errors": ["Our check against measurements, mostly quoted ones, had only lone atoms in pure metals, with no halogen and only two on a lattice site. It added the interstitials' zero-point energies. For the deepest H's energy against the enthalpy of solution in the bulk, in 14 cases (H), rev-vdW-DF2 was off by a mean 0.11 eV (24% of their mean size), and by 21% in the changes between them, which met our mark. The first figure is 42% in RPBE, 52% in BEEF-vdW and 23% in r²SCAN+rVV10. For the face's state against the deepest, beside the enthalpy of segregation, in 15 cases (C, S, Si and H), rev-vdW-DF2 was off by a mean 0.29 eV (23% of their mean size), and by 56% in the changes between them, which missed our mark. The first figure is 25% in RPBE, 25% in BEEF-vdW and 30% in r²SCAN+rVV10. Those on a lattice site were off by 0.70 eV (50%) and 0.75 eV (79%), against measurements that we had marked beforehand as weak.", "In random samples, the differences between a case's states and tops moved by a mean 0.01 eV (1% of their mean size) and at most 0.10 eV, in 174 cases, with two more k-points each way in rev-vdW-DF2. Lone atoms' formation energies then moved by a mean 0.01 eV (1% of their mean size) and at most 0.14 eV, in 171 cases. The Bader charges' grid wasn't tested.", "Our DFT code, a second code with its own datasets, differed on the energies between states and tops by a mean 0.02 eV (1% of their mean size) and at most 0.14 eV, in 122 cases, and in r²SCAN+rVV10 by a mean 0.02 eV (1% of their mean size) and at most 0.15 eV, in 122 cases. It didn't repeat the formation energies.", "On lattice sites, a larger slab moved those differences in rev-vdW-DF2 by a mean 0.11 eV (13% of their mean size) and at most 0.53 eV, in 18 cases, and the formation energies by a mean 0.09 eV (5% of their mean size) and at most 0.59 eV, in 20 cases.", "Between the atoms, a larger slab moved those differences in rev-vdW-DF2 by a mean 0.08 eV (4% of their mean size) and at most 0.37 eV, in 9 cases, and the formation energies by a mean 0.05 eV (4% of their mean size) and at most 0.20 eV, in 9 cases.", "With three times the starts, on the same potential, 1 of 119 states and 1 of 15 tops were new or over 0.05 eV lower."], "sites": [{"site_under_the_outermost_atoms_Å": 0.0, "the_guest_lies": "in the site", "formation_energy_eV": {"rev-vdW-DF2": 0.05, "RPBE": 0.08, "BEEF-vdW": 0.04, "r²SCAN+rVV10": 0.1, "range": "0.06 eV, of values near zero", "signs": "agree"}, "energy_over_that_at_4.2_Å_eV": {"rev-vdW-DF2": -0.85, "RPBE": -0.9, "BEEF-vdW": -0.93, "r²SCAN+rVV10": -0.9, "range": "0.08 eV, 9% of their mean size", "signs": "agree"}, "in_rev-vdW-DF2": {"move_off_the_site_Å": 0.39, "height_over_the_clean_face's_outermost_atoms_Å": 0.39, "nearest_neighbours_Å": {"Ru": [2.61, 2.61, 2.62, 2.62, 3.01, 3.01], "Si": [2.94, 2.94]}, "bader_charge_e": 0.2, "largest_move_of_a_film_atom_Å": 0.05, "it_and_its_neighbours_Å": "Ge 0.00 0.00 0.39; Ru 2.45 -0.68 -0.17; Ru -2.45 0.68 -0.17; Ru -1.50 -2.08 -0.17; Ru 1.50 2.08 -0.17; Si 0.97 -2.75 -0.04; Si -0.97 2.75 -0.04; Ru 0.49 -1.39 -2.23; Ru -0.49 1.40 -2.23"}}, {"site_under_the_outermost_atoms_Å": 2.1, "the_guest_lies": "in the site", "formation_energy_eV": {"rev-vdW-DF2": 0.99, "RPBE": 1.07, "BEEF-vdW": 1.05, "r²SCAN+rVV10": 1.07, "range": "0.08 eV, 8% of their mean size", "signs": "agree"}, "energy_over_that_at_4.2_Å_eV": {"rev-vdW-DF2": 0.08, "RPBE": 0.09, "BEEF-vdW": 0.09, "r²SCAN+rVV10": 0.07, "range": "0.02 eV, of values near zero", "signs": "agree"}, "in_rev-vdW-DF2": {"move_off_the_site_Å": 0.0, "height_over_the_clean_face's_outermost_atoms_Å": -2.1, "nearest_neighbours_Å": {"Ru": [2.47, 2.47, 2.57, 2.57, 2.57, 2.57, 2.61, 2.61], "Si": [2.94, 2.94, 2.97, 2.97, 2.99, 2.99]}, "bader_charge_e": 0.45, "largest_move_of_a_film_atom_Å": 0.04, "it_and_its_neighbours_Å": "Ge 0.00 0.00 -2.10; Ru 0.49 -1.40 -0.13; Ru -0.49 1.40 -0.13; Ru -2.47 0.70 -2.20; Ru 1.48 2.09 -2.20; Ru 2.47 -0.70 -2.20; Ru -1.48 -2.09 -2.20; Ru 0.49 -1.39 -4.26; Ru -0.49 1.40 -4.26; Si 0.98 -2.77 -2.09; Si -0.98 2.77 -2.09; Si -1.97 -0.69 -4.22; Si 1.97 0.70 -4.22; Si 1.96 0.70 0.04; Si -1.96 -0.70 0.04"}}, {"site_under_the_outermost_atoms_Å": 4.2, "the_guest_lies": "in the site", "formation_energy_eV": {"rev-vdW-DF2": 0.91, "RPBE": 0.98, "BEEF-vdW": 0.96, "r²SCAN+rVV10": 1.0, "range": "0.09 eV, 9% of their mean size", "signs": "agree"}, "in_rev-vdW-DF2": {"move_off_the_site_Å": 0.0, "height_over_the_clean_face's_outermost_atoms_Å": -4.21, "nearest_neighbours_Å": {"Ru": [2.52, 2.52, 2.56, 2.56, 2.56, 2.57, 2.58, 2.58], "Si": [2.94, 2.94, 2.95, 2.95, 2.98, 2.98]}, "bader_charge_e": 0.43, "largest_move_of_a_film_atom_Å": 0.05, "it_and_its_neighbours_Å": "Ge 0.00 0.00 -4.21; Ru 0.49 -1.40 -2.17; Ru -0.49 1.40 -2.17; Ru 2.47 -0.70 -4.23; Ru -2.47 0.70 -4.23; Ru -1.48 -2.09 -4.23; Ru 1.48 2.10 -4.23; Ru -0.49 1.40 -6.33; Ru 0.49 -1.40 -6.33; Si 0.98 -2.78 -4.20; Si -0.98 2.78 -4.20; Si -1.96 -0.69 -6.30; Si 1.96 0.69 -6.30; Si 1.96 0.69 -2.08; Si -1.96 -0.69 -2.08"}}], "run_times": ["rev-vdW-DF2 single points on a crystal at several volumes in VASP, 3 runs (2 atoms): 370 to 756 s each on 16 vCPUs (AMD EPYC).", "RPBE single points on a crystal at several volumes in VASP, 3 runs (2 atoms): 23 to 40 s each on 16 vCPUs (AMD EPYC).", "BEEF-vdW single points on a crystal at several volumes in VASP, 3 runs (2 atoms): 395 to 431 s each on 16 vCPUs (AMD EPYC).", "r²SCAN+rVV10 single points on a crystal at several volumes in VASP, 3 runs (2 atoms): 89 to 367 s each on 16 vCPUs (AMD EPYC).", "a search with the learned potential PET-MAD, 4 runs (72 atoms): 49 to 82 s each on 16 vCPUs (AMD EPYC).", "rev-vdW-DF2 relaxation of a slab in VASP, with the learned potential PET-MAD choosing the steps, 5 runs (72 atoms): 976 to 1,318 s each on 16 vCPUs (AMD EPYC, Intel Xeon).", "rev-vdW-DF2 single point on a slab in VASP, with Bader's charges by critic2, 4 runs (72 atoms): 657 to 755 s each on 16 vCPUs (AMD EPYC).", "RPBE, BEEF-vdW and r²SCAN+rVV10 single points on a slab in VASP, 4 runs (72 atoms): 2,927 to 9,561 s each on 16 vCPUs (AMD EPYC, Intel Xeon).", "rev-vdW-DF2 test for spin in VASP, 4 runs (72 atoms): 1,804 to 12,496 s each on 16 vCPUs (AMD EPYC)."]}